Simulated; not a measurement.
{"formula": "CdZnTe2", "space_group": "P-4m2", "property": "barrier to an atom's migration", "of": {"atom": "Te", "mechanism": "interstitial", "path": "the easiest"}, "method": {"name": "r²SCAN+rVV10 in a supercell, on paths from nudged elastic bands in the learned potential PET-MAD", "program": "The DFT code, with UPET 0.3.1 and ASE 3.30 for the paths", "known_error": "For insulators' own interstitials we have compared only four barriers with measurements, and plain r²SCAN was 0.2 to 0.4 eV too low for F in three fluorites, and 0.06 for Ag in AgBr."}, "notes": ["The barrier is the least energy, above the lowest form of one isolated interstitial, at which the hops that were found join into an endless path. The energy to make the interstitial, its binding to other defects, and zero-point motion are left out.", "The supercell has 64 atoms and repeats every 12.7 Å, with the crystal's lattice held. The supercell is neutral, but its interstitial may pass charge to the crystal's bands, and a real one may be charged.", "The potential's own values, the hops' lengths, the neighbours at the saddle and the size corrections come from structures that the learned potential PET-MAD relaxed and DFT didn't. The potential was trained on r²SCAN.", "Each energy has its own size correction, for the strain between the defect and its periodic copies, which the potential finds in a cell of 256 atoms.", "For such a defect a potential can be much farther from DFT than for a simple ion in a salt.", "Fixed settings of the search for hops, unless a run says otherwise: BFGS relaxes the defect's forms to 0.015 eV/Å or for 150 steps, whichever comes first. A band starts with 5 to 9 images between its ends, and has springs of 1 eV/Å² and the improved tangent. FIRE moves it to 0.3 eV/Å or for 25 steps, and then, with its top image climbing and looser limits for the others, to 0.04 eV/Å or for 80 steps. A band that passes a resting place is split there. A top image that hasn't settled is then moved on its own, by BFGS. A hop is given up if its ends relax to other places, if over 0.12 eV/Å is left on its top image, or if an atom jumps over 2.2 Å between images. In a larger cell BFGS relaxes each form and saddle to 0.01 eV/Å or for 110 steps, with a saddle kept from moving along its band. Any band still running 120 minutes into the search is stopped, and so is any relaxation at 180 minutes.", "Fixed settings of DFT's correction of a hop: it takes up to 10 quasi-Newton steps, which start from the potential's force constants and move no atom over 0.2 Å. They end once the next is predicted to change the energy by under 0.02 eV, or 0.06 after the last that is allowed, and that change is added. A saddle whose first forces reach 0.15 eV/Å (rms) is also tested by a step off it, if any step is left.", "The values leave out spin–orbit coupling.", "The remaining notes are on the crystal's structure and ground state.", "The gap in r²SCAN+rVV10 is typically 20 to 30% too narrow, by our tests.", "With spin–orbit coupling a gap in r²SCAN+rVV10 is usually too narrow, so it needn't be nearer the real one than the gap without."], "caution": "Some of these results are doubtful; see the notes after them.", "structure": {"cell": {"a": 4.436, "c": 6.346}, "sites": [["Cd", "1a", 0, 0, 0], ["Zn", "1c", 0.5, 0.5, 0.5], ["Te", "2g", 0, 0.5, 0.2705]], "relaxed_in": "r²SCAN+rVV10", "starting_structure": "an ordered model of a disordered alloy, made by putting other elements into a structure from the Materials Project or the Crystallography Open Database and relaxing it with the learned potential PET-OMat"}, "values": {"barrier_eV": 0.22, "path_crosses_the_crystal": "along a, or along a like direction in a separate row", "hops_calculated_in_DFT": [{"between": "form A and form A", "atoms_move_by_Å": [1.65, 1.49, 1.49], "saddle_above_the_lowest_form_eV": 0.22}], "neighbours_of_the_atom_that_moves_farthest": {"at_the_limiting_saddle": "1 Zn at 2.48 Å and 4 Cd at 3.47 to 3.52 Å", "nearest_other_atom_there": "Te at 2.94 Å", "nearest_Zn_there_had_they_not_moved": "1.87 Å"}, "size_correction_in_the_barrier_eV": 0.0, "by_the_learned_potential_alone": {"barrier_eV": 0.31, "energies_along_the_limiting_hop_without_size_correction_eV": [0.0, 0.11, 0.26, 0.31, 0.27, 0.13, 0.0], "limiting_hop_bows_by_Å": 0.1}}, "ground_state": {"method": "r²SCAN+rVV10", "program": "dft", "energy_above_hull_meV_per_atom": 12, "magnetic_order": "none"}, "notes_on_the_results": {"notes": ["As the potential relaxes it, without DFT, the interstitial can rest in several forms. Form A is a pair of Te atoms 2.79 Å apart, in place of one on a site of Te. Form B, which is 0.35 eV higher, is a pair of Te atoms 2.82 Å apart, in place of one on a site of Te. Form C, which is 0.69 eV higher, is a pair of Te atoms 2.68 Å apart, in place of one on a site of Te.", "For the interstitial and the saddle, DFT's energy is that of a structure which the potential relaxed and DFT didn't, since DFT's forces on it were already small.", "The interstitial and the saddle were both started with a spin, and ended with none.", "On the potential's interstitial and saddle, r²SCAN+rVV10 found forces of 0.03 eV/Å (rms), so small that the energy to be gained by relaxing was only estimated.", "By the potential alone, on structures that it relaxed and with its size corrections, joining hops into one network in the ab plane takes 0.20 eV more than its own easiest path.", "Joining hops into one network in all three directions takes 0.70 eV, by a calculation that rests partly on structures which only the potential PET-OMat relaxed.", "In the supercell the potential has 0.31 eV for the saddle that limits its own easiest path, and on the same structures, with no atom moved, a second potential, PET-OMat, has 0.19 eV.", "The search follows a limited number of forms and hops, and can miss a lower path. Of 40 candidate hops, 14 were followed to a saddle, and 5 of those proved to be several hops in a row.", "The remaining notes are on the crystal's structure and ground state.", "Another structure of this formula, one from the Materials Project in space group I-42d, lies 8 meV per atom below the crystal."]}, "run_times": {"this_property": ["The learned potential PET-MAD, relaxations and nudged elastic bands for an interstitial's hops (65 atoms, at least 14 paths, minima and saddles relaxed again with 257 atoms): 19 min on 16 vCPUs (AMD EPYC).", "The learned potential PET-MAD, finite-difference Hessian to precondition DFT's steps, 2 runs (65 atoms): 38 to 42 s each on 4 vCPUs (Intel Xeon).", "r²SCAN+rVV10 single point, 2 runs (65 atoms, 1 k-point, spin-polarised): 25 to 37 s each on 16 vCPUs (AMD EPYC).", "Together these used 5.3 vCPU-hours."]}}